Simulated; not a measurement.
{"formula": "Y4Bi2SbAs", "space_group": "P2/m", "property": "orbital make-up of the electronic states", "method": {"name": "r²SCAN+rVV10, with Löwdin's projections of the states", "program": "our DFT code", "known_error": "In our tests on 61 crystals, our DFT code and VASP agreed within 0.05 eV on a centre and 1 point on a share nine times in ten, but another choice of orbitals often changes a share by 10 to 60% of itself, and typically moves a centre by 0.1 eV, or by 0.3 for an early metal's d and 0.7 for a metal's p."}, "notes": ["Our DFT code projects the states on free atoms' orbitals, made orthogonal by Löwdin's method, and our own script averages over energy, so counts and shares are approximate.", "A shell's centre is the mean energy of the middle 80% of its filled states, over all its element's atoms, and its marks are the means around their 10% and 90% points. Its count includes its share of the bonds, so a formally empty shell has one too.", "Energies are from the Fermi level, and states are counted down to −17 eV. A shell may have gaps between its marks, so its centre is a mean and needn't be a level. Weight in a distant band can pull a mark far out, and the centre too.", "Densities of states are of both spins, and are converged to about 5%, except beside narrow peaks and in dips. Those at the Fermi level are averaged over about 0.1 eV, so beside a steep edge they take in its tail.", "The rest of the states lies in shells that aren't named, such as most elements' outer s, or in no orbital, as between the atoms. Most metals' empty p shells aren't projected on, so their neighbours' counts and shares take in part of that weight.", "The d shell of Y is wide enough to take in part of the neighbours' states, so its weight in the filled states and at the Fermi level can be too high.", "These states are calculated without spin–orbit coupling, which would split Bi 6p and Sb 5p."], "structure": {"cell": {"a": 7.518, "b": 4.332, "c": 7.542, "beta": 109.32}, "sites": [["Y", "2m", 0.2546, 0, 0.7389], ["Y", "2n", 0.2631, 0.5, 0.2662], ["Bi", "1a", 0, 0, 0], ["Bi", "1e", 0.5, 0.5, 0], ["Sb", "1f", 0, 0.5, 0.5], ["As", "1g", 0.5, 0, 0.5]], "relaxed_in": "r²SCAN+rVV10", "starting_structure": "a calculated one from the Alexandria database"}, "values": {"filled_shells": {"Y 4d": {"electrons_per_atom": 1.9, "centre_eV": null, "lower_mark_eV": null, "upper_mark_eV": -1.0}, "Bi 6s": {"electrons_per_atom": 1.6, "centre_eV": -10.72, "lower_mark_eV": -11.2, "upper_mark_eV": -10.0}, "Bi 6p": {"electrons_per_atom": 3.9, "centre_eV": -2.14, "lower_mark_eV": -3.6, "upper_mark_eV": -1.0}, "Sb 5s": {"electrons_per_atom": 1.5, "centre_eV": -9.36, "lower_mark_eV": -9.5, "upper_mark_eV": -8.6}, "Sb 5p": {"electrons_per_atom": 3.9, "centre_eV": -2.48, "lower_mark_eV": -3.8, "upper_mark_eV": -1.3}, "As 4s": {"electrons_per_atom": 1.6, "centre_eV": -10.65, "lower_mark_eV": -11.0, "upper_mark_eV": -10.2}, "As 4p": {"electrons_per_atom": 4.0, "centre_eV": -2.63, "lower_mark_eV": -3.8, "upper_mark_eV": -1.6}}, "states_at_the_fermi_level_per_eV_per_atom": 0.12, "mean_states_per_eV_per_atom_in_ranges_from_the_fermi_level": {"−1.5 to 0 eV": 0.39, "−0.3 to 0 eV": 0.1, "0 to 0.3 eV": 0.13, "0 to 1.5 eV": 0.3}, "shares_at_the_fermi_level_percent": {"Y 4d": 60, "Bi 6p": 23, "Sb 5p": 8, "As 4p": 6, "the rest": 3}, "states_at_the_fermi_level_per_eV_per_atom_of_its_element": {"Y 4d": 0.14, "Bi 6s": 0.0, "Bi 6p": 0.11, "Sb 5s": 0.001, "Sb 5p": 0.075, "As 4s": 0.0, "As 4p": 0.06}}, "ground_state": {"method": "r²SCAN+rVV10", "program": "our DFT code", "energy_above_hull_meV_per_atom": 28, "magnetic_order": "none"}, "notes_on_the_results": {"notes": ["Part of Y 4d lies far down, among the s bands, which pull its lower mark down to −8.1 eV, and can pull its centre too, which comes out at −2.56 eV, so neither is given as a value.", "Within 1.5 eV of the Fermi level the density of states, per eV and atom and averaged over about 0.1 eV, is highest (0.76) at −1.30 eV. It stays above half of that from −2.83 to −0.78 eV, which reaches beyond those 1.5 eV. Within 1.5 eV of the Fermi level it is lowest (0.099) at −0.05 eV."]}, "run_times": {"this_property": ["Our DFT code, r²SCAN+rVV10 single point with density of states (8 atoms, 200 k-points, 1,350-point k-mesh for the density of states): 43 s on 16 vCPUs (AMD EPYC)."]}}